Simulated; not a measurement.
{"formula": "Ag2B2SeS3", "space_group": "C2", "property": "vacancy", "of": {"defect": "Ag vacancy", "charge": 0}, "method": {"name": "r²SCAN supercell, relaxed in a fixed cell", "program": "dft", "known_error": "In 25 pure metals the vacancy's energy was 0.3 eV from the measured one on average and up to 1.1 eV off, and five vacancies other than O's in compounds with a gap were 0.2 to 1.1 eV too low; no alloy or metallic compound was checked, and of magnetic compounds only two oxides, whose O vacancies were 0.3 and 0.9 eV too high."}, "notes": ["It is in a supercell of 64 atoms that repeats every 10.9 Å.", "In the compound the chemical potential of Ag is at most its element's, and wherever it is lower, the vacancy costs less by as much.", "This functional tends to spread holes that may really be localised, with a distortion and a deep level, and no starting structure was made to localise a single one.", "Only the neutral defect was calculated, though in a crystal with a gap a charged one may cost less.", "The remaining notes are on the crystal's structure and ground state.", "r²SCAN puts Cu's and Ag's filled d levels too high, so such a compound's gap is typically 0.6 to 1.1 eV too narrow, and can close."], "caution": "Some of these results are doubtful; see the notes after them.", "values": {"formation_energy_with_its_atom_put_in_its_element_eV": 0.43, "the_same_with_no_atom_moved_eV": 0.69, "element_as": "fcc Ag (space group Fm-3m)", "change_of_net_moment_muB": null}, "structure": {"cell": {"a": 10.075, "b": 5.472, "c": 5.699, "beta": 121.21}, "sites": [["Ag", "4c", 0.1391, 0, 0.8991], ["B", "4c", 0.1289, 0.463, 0.3893], ["Se", "2a", 0, 0.6348, 0], ["S", "2b", 0, 0.296, 0.5], ["S", "4c", 0.2593, 0.2235, 0.3529]], "relaxed_in": "r²SCAN", "starting_structure": "a guess, made by putting other elements into a known structure and scaling its cell"}, "ground_state": {"method": "r²SCAN", "program": "dft", "energy_above_hull_meV_per_atom": 83, "magnetic_order": "none"}, "notes_on_the_results": {"notes": ["Relaxing moves the nearest atoms: 3 S by 0.10 Å inwards on average; 1 Se by 0.15 Å inwards.", "It has no moment in this cell, where both spins share an odd number of electrons equally, though a lone vacancy would have at least one unpaired. The crystal's gap in r²SCAN is 2.17 eV, and the vacancy leaves 1.0 holes in the valence band or near it. Electrons or holes crowd the band of so small a cell, and an estimate of that, 0.07 eV, has been taken off the energy.", "A learned potential (PET-OMat) gave DFT its first guess, and found no other low minimum by pushing the atoms around this vacancy."]}, "run_times": {"this_property": ["The learned potential PET-OMat, relaxations of a supercell with a vacancy (63 atoms, 1 defect position): 35 s on 16 vCPUs (Intel Xeon).", "r²SCAN relaxation in a fixed cell, 2 runs (6 k-points): 31 s (63 atoms, 4 steps) and 49 s (64 atoms, 5 steps) on 16 vCPUs (Intel Xeon).", "r²SCAN single point, 4 runs (63 atoms): from 13 s (6 k-points) to 67 s (16 k-points) on 16 vCPUs, summing to 2.8 min.", "r²SCAN single point, 2 runs (8 atoms): 8 s (48 k-points) and 12 s (128 k-points) on 4 vCPUs (Intel Xeon).", "Together these used 77 vCPU-minutes.", "Its runs, timed or not, include those on the perfect crystal, but not any shared ones behind its element's energy."]}}